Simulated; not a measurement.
{"material": "amorphous Ta₆₉Al₂₆Ga₅ oxide", "family": "optical oxide films and glasses", "design": {"base": "Ta", "second": "Ga", "second_percent": 5, "third": "Al", "third_percent": 26, "fourth": null, "fourth_percent": 0}, "nominal_atomic_percent": {"Al": 8.15, "Ga": 1.57, "O": 68.65, "Ta": 21.63}, "method": "One cell of this glass, which learned potentials quenched from the melt and DFT then relaxed. One cell's values scatter about the glass's. Springs kept the hot anions from pairing. So fast a quench leaves more disorder than a real glass has, and the composition may really crystallise or unmix. VASP then calculated the cells in r²SCAN+rVV10 at one k-point, without spin. A cell counts as relaxed if no force is over 0.15 eV/Å. A learned potential proposes how the ions follow a strain or a field, and directions in which it slides are pinned. That can leave one cell's modulus a fifth too high. The moduli are Voigt's averages, an upper bound. Neighbours are counted within 1.32 times the cation's usual distance to its three nearest anions, and their means are over the cations. The mean bond length averages each kind of bond's median. The formation energy is from the elements' crystals and molecules, whose runs had their own cutoff and k-meshes, with no correction. The electrons' responses are plain r²SCAN's. The spectrum is of independent electrons on a finer mesh, with the empty bands raised by HSE06's shift. Tauc's line is fitted where α is 30,000 to 200,000 per cm, and no gap is given where it ends well below the cells' lowest transitions. The index is at 633 nm, from ε∞ in a finite field, with that spectrum's dispersion.", "check_against_measurements": {"summary": "Against measurements on dense films and bulk glasses of oxides and oxynitrides, this method's mean error, and its root-mean-square error in a change, were: density 1% low and 5% (45 cases); Young's modulus 18% low and 21% (29 cases); index 1% high and 3% (34 cases); dielectric constant κ 3% low and 37% (76 cases); Tauc gap 13% low and 23% (31 cases, and 1 with no value). Over amorphous materials of all sorts, they were 1% high and 2% for 50 bond lengths, and 1% high and 13% for 53 coordination numbers. No formation energy or thermal conductivity was compared.", "properties": {"density": {"bar": "met", "least_change_taken_as_resolved": "12%"}, "Young's modulus": {"bar": "missed, with an error in a change of 21% (23% among films), against a bar of 11% and 64% for predicting no change", "least_change_taken_as_resolved": "26%"}, "refractive index": {"bar": "missed, with an error in a change of 4.1% among films, against a bar of 3.5% and 19% for predicting no change", "least_change_taken_as_resolved": "7%"}, "dielectric constant κ": {"bar": "missed, with an error in a change of 37% (45% among films), against a bar of 15% and 90% for predicting no change", "least_change_taken_as_resolved": "57%"}, "Tauc gap": {"bar": "missed, with an error in a change of 23%, against a bar of 9% and 39% for predicting no change", "least_change_taken_as_resolved": "26%"}, "mean bond length": {"bar": "missed, with an error in a change of 2.7% among films, against a bar of 2% and 22% for predicting no change", "least_change_taken_as_resolved": "4%"}, "mean coordination number": {"bar": "missed, with an error in a change of 13% (15% among films), against a bar of 10% and 69% for predicting no change", "least_change_taken_as_resolved": "17%"}}}, "atoms_in_the_cell": {"Al": 8, "Ga": 2, "O": 70, "Ta": 22}, "density_g_per_cm3": 7.0, "youngs_modulus_gpa": 127.391, "mean_coordination": 5.5, "mean_bond_length_angstrom": 1.937, "formation_energy_ev_per_atom": -3.015, "static_dielectric_constant": 16.081, "refractive_index": 2.041, "tauc_gap_ev": 4.644, "bulk_modulus_gpa": 95.345, "shear_modulus_gpa": 49.867, "electronic_dielectric_constant": 4.013, "hse06_gap_between_levels_at_gamma_ev": 4.651, "failures": [], "structure_from_the_learned_potential": {"cubic_cell_side_angstrom": 10.942, "positions_angstrom": {"Al": [[9.852, 4.802, 8.398], [5.836, 3.992, 5.178], [0.609, 8.531, 9.08], [10.709, 4.932, 3.844], [4.096, 4.489, 8.447], [3.115, 7.635, 8.375], [9.588, 1.823, 4.052], [5.079, 3.762, 2.029]], "Ga": [[2.669, 0.247, 4.304], [0.702, 2.44, 5.969]], "O": [[4.364, 8.03, 7.16], [5.311, 7.962, 1.458], [9.716, 8.634, 9.547], [6.674, 10.007, 5.613], [4.41, 10.624, 4.488], [6.765, 2.31, 9.542], [2.978, 3.579, 9.423], [5.616, 10.468, 7.805], [2.893, 8.662, 3.063], [8.962, 10.024, 6.347], [1.089, 4.838, 0.224], [2.38, 9.376, 8.8], [7.389, 8.399, 8.463], [5.255, 5.223, 9.538], [6.145, 5.827, 5.854], [0.555, 9.738, 2.61], [4.481, 5.227, 1.298], [0.128, 9.71, 7.853], [1.897, 1.894, 0.709], [0.721, 7.108, 2.324], [10.206, 5.582, 6.814], [0.313, 6.424, 4.774], [3.692, 0.623, 10.102], [4.127, 4.786, 4.936], [2.453, 7.075, 5.341], [7.519, 3.901, 6.15], [7.714, 4.02, 0.799], [1.717, 4.133, 6.039], [9.953, 5.017, 2.18], [4.754, 10.668, 1.673], [9.148, 7.191, 0.695], [3.752, 0.902, 7.078], [0.858, 7.659, 10.618], [5.245, 3.577, 7.451], [1.656, 9.906, 5.107], [8.74, 0.169, 3.868], [6.186, 4.096, 3.37], [10.829, 10.654, 0.096], [5.178, 2.458, 0.839], [7.744, 9.329, 0.338], [3.651, 7.303, 10.015], [10.704, 1.511, 2.677], [8.456, 0.074, 8.84], [3.695, 2.902, 2.75], [8.383, 2.813, 3.269], [6.882, 6.91, 10.751], [7.094, 1.245, 6.877], [1.307, 1.384, 9.3], [2.546, 0.42, 2.461], [3.268, 5.79, 7.49], [10.241, 2.855, 10.631], [0.482, 3.985, 8.459], [8.069, 7.679, 5.615], [6.729, 9.218, 3.135], [10.461, 8.945, 4.851], [4.927, 7.832, 4.378], [10.552, 3.347, 4.684], [1.302, 7.24, 7.957], [8.687, 3.461, 8.621], [1.28, 0.854, 6.929], [10.238, 1.183, 5.63], [7.163, 6.241, 2.427], [8.167, 5.983, 8.092], [8.94, 8.323, 2.965], [8.409, 1.038, 0.428], [9.886, 5.844, 9.825], [1.507, 4.634, 3.289], [8.842, 5.337, 4.386], [2.143, 1.96, 4.739], [5.358, 2.224, 5.209]], "Ta": [[10.932, 10.387, 6.182], [4.722, 9.117, 2.84], [8.107, 4.517, 2.661], [1.24, 3.238, 10.049], [9.024, 10.394, 10.496], [0.754, 0.425, 1.675], [2.759, 3.694, 4.157], [7.38, 10.011, 7.548], [8.148, 5.934, 6.072], [7.542, 7.923, 1.777], [1.216, 5.942, 6.464], [5.306, 0.535, 6.016], [1.09, 8.238, 3.784], [2.582, 0.326, 8.5], [8.378, 2.737, 10.555], [8.416, 7.191, 9.644], [8.328, 9.444, 4.459], [6.968, 2.872, 7.742], [4.403, 6.806, 5.776], [0.037, 6.352, 0.688], [4.989, 6.415, 10.919], [3.812, 1.224, 0.951]]}}, "structure_relaxed_by_dft": {"cubic_cell_side_angstrom": 10.898, "positions_angstrom": {"Al": [[9.806, 4.793, 8.388], [5.779, 3.968, 5.199], [0.67, 8.539, 9.109], [10.662, 4.95, 3.806], [4.106, 4.481, 8.43], [3.103, 7.578, 8.38], [9.514, 1.795, 3.953], [5.076, 3.691, 2.025]], "Ga": [[2.685, 0.255, 4.264], [0.657, 2.506, 5.878]], "O": [[4.339, 8.009, 7.155], [5.293, 7.917, 1.44], [9.734, 8.621, 9.405], [6.648, 9.94, 5.639], [4.435, 10.564, 4.415], [6.741, 2.266, 9.492], [2.996, 3.531, 9.364], [5.629, 10.542, 7.856], [2.876, 8.634, 3.086], [8.993, 9.973, 6.404], [1.138, 4.816, 0.256], [2.453, 9.233, 8.942], [7.334, 8.37, 8.457], [5.308, 5.163, 9.506], [6.119, 5.808, 5.868], [0.545, 9.732, 2.655], [4.469, 5.163, 1.327], [0.453, 9.949, 7.968], [1.908, 1.923, 0.699], [0.708, 7.093, 2.347], [10.134, 5.529, 6.77], [0.293, 6.407, 4.778], [3.567, 0.592, 9.96], [4.105, 4.795, 4.932], [2.419, 7.057, 5.343], [7.488, 3.879, 6.101], [7.67, 4.017, 0.779], [1.723, 4.13, 5.982], [9.904, 5.008, 2.151], [4.739, 10.587, 1.576], [9.128, 7.204, 0.687], [3.586, 0.606, 6.954], [0.87, 7.632, 10.618], [5.216, 3.577, 7.384], [1.657, 9.914, 5.14], [8.668, 0.146, 3.846], [6.154, 4.073, 3.389], [10.853, 10.544, 0.072], [5.164, 2.433, 0.786], [7.736, 9.273, 0.282], [3.59, 7.137, 10.01], [10.647, 1.534, 2.606], [8.481, 0.121, 8.794], [3.705, 2.854, 2.751], [8.292, 2.766, 3.206], [6.87, 6.874, 10.723], [7.082, 1.248, 6.794], [1.194, 1.396, 9.293], [2.569, 0.401, 2.408], [3.233, 5.773, 7.498], [10.204, 2.909, 10.573], [0.531, 4.078, 8.407], [8.049, 7.657, 5.64], [6.701, 9.18, 3.129], [10.425, 8.924, 4.884], [4.91, 7.793, 4.347], [10.452, 3.358, 4.619], [1.252, 7.259, 7.918], [8.666, 3.429, 8.571], [1.184, 1.037, 6.902], [10.219, 1.147, 5.478], [7.102, 6.208, 2.392], [8.154, 5.953, 8.091], [8.904, 8.256, 2.976], [8.433, 1.024, 0.454], [9.857, 5.816, 9.825], [1.497, 4.635, 3.254], [8.79, 5.334, 4.347], [2.097, 1.958, 4.656], [5.24, 2.204, 5.228]], "Ta": [[0.003, 10.41, 6.178], [4.704, 9.104, 2.819], [8.053, 4.5, 2.653], [1.254, 3.232, 10.002], [9.036, 10.355, 10.437], [0.768, 0.414, 1.658], [2.753, 3.69, 4.121], [7.354, 9.986, 7.547], [8.114, 5.896, 6.065], [7.492, 7.893, 1.751], [1.188, 5.91, 6.486], [5.247, 0.499, 6.017], [1.088, 8.193, 3.811], [2.335, 0.22, 8.414], [8.345, 2.718, 10.512], [8.404, 7.19, 9.626], [8.305, 9.374, 4.457], [6.944, 2.854, 7.702], [4.378, 6.789, 5.756], [0.054, 6.305, 0.7], [4.978, 6.349, 0.01], [3.793, 1.189, 0.841]]}}, "run_times": ["melt and quench on the learned potential PET-MAD-S 1.6 (with VASP's single points, to correct its pressure), 6 runs (102 atoms): 6,606 to 7,632 s each on 4 vCPUs (AMD EPYC, Intel Xeon).", "r²SCAN+rVV10 relaxation in VASP, 6 runs (102 atoms): 682 to 5,800 s each on 16 vCPUs (AMD EPYC, Intel Xeon).", "r²SCAN response to a field in VASP, 4 runs (102 atoms): 1,104 to 3,256 s each on 16 vCPUs (AMD EPYC, Intel Xeon).", "r²SCAN+rVV10 force constants in VASP, 4 runs (102 atoms): 875 to 1,941 s each on 16 vCPUs (AMD EPYC, Intel Xeon).", "r²SCAN+rVV10 elastic constants in VASP, 6 runs (102 atoms): 1,528 to 2,722 s each on 16 vCPUs (AMD EPYC, Intel Xeon).", "HSE06 levels in VASP, 4 runs (102 atoms): 212 to 308 s each on 16 vCPUs (AMD EPYC, Intel Xeon).", "r²SCAN optical spectrum in VASP, 4 runs (102 atoms): 874 to 1,063 s each on 16 vCPUs (AMD EPYC, Intel Xeon).", "r²SCAN response to a field in VASP (again, by damped steps, as the Born charges had missed their sum rule) (102 atoms): 5,993 s on 16 vCPUs (AMD EPYC)."]}